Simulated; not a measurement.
{"formula": "TbRhIn5", "space_group": "P4/mmm", "property": "surface energy and work function", "of": {"face": "(0 0 1)", "terminations": ["2 In, with Rh at 1.48 Å beneath it as cut", "TbIn, with 2 In at 2.25 Å beneath it as cut"]}, "method": {"name": "r²SCAN on a slab", "program": "our DFT code", "known_error": "In our r²SCAN tests, work functions were 0.2 eV too low on average and up to 0.7 (37 faces of 16 crystals), and five elements' mean surface energies within 21% of measurement; compounds' are untested."}, "notes": ["The surface stress is rough: in our test on one face of a metal, it went from 0.8 to 1.9 N/m with the mesh and the thickness.", "The cut breaks 18.7 In–In (3.22 Å) and 18.7 Tb–In (3.22 Å) bonds per nm², for the two new faces together.", "The slab's two sides differ, so its energy and stress are their means, and any pair of numbers is in the order of the terminations.", "The slab is bare and stoichiometric. A learned potential (PET-OMat) chose its cut and starting positions, from which r²SCAN relaxed it, with its middle held. A reconstruction may have been missed, and no other thickness was tried.", "The remaining notes are on the crystal's structure and ground state.", "Tb is calculated as trivalent, with its 4f electrons held in the core, so their moment and levels are left out. Its PAW file is pslibrary's, regenerated with an added f projector that was set by agreement with VASP."], "values": {"mean_surface_energy_J_per_m2": 0.96, "work_function_eV": [4.1, 3.57], "mean_tensile_surface_stress_averaged_over_directions_N_per_m": 1.5, "outer_atoms_move_out_from_slab_middle_A": [{"In": 0.07}, {"Tb": -0.12, "In": -0.01}]}, "structure": {"cell": {"a": 4.627, "c": 7.445}, "sites": [["Tb", "1a", 0, 0, 0], ["Rh", "1b", 0, 0, 0.5], ["In", "1c", 0.5, 0.5, 0], ["In", "4i", 0, 0.5, 0.3016]], "relaxed_in": "r²SCAN", "starting_structure": "a measured one from the Crystallography Open Database", "slab": {"atoms": 14, "thickness_A": 14.9, "surface_cell": {"a": 4.63, "b": 4.63, "gamma": 90.0}}}, "ground_state": {"method": "r²SCAN", "program": "our DFT code", "energy_above_hull_meV_per_atom": 0, "magnetic_order_without_4f_moments": "none"}, "run_times": {"this_property": ["The learned potential PET-OMat, first guess at the structure, which DFT may not use (7 atoms): 9 s on 4 vCPUs (AMD EPYC).", "The learned potential PET-OMat, screening and relaxations of candidate slabs, 3 runs (at most 112 atoms): from 40 s (1 face) to 4.2 min (13 faces) on 16 vCPUs (AMD EPYC), summing to 5.6 min.", "Our DFT code, r²SCAN relaxation in a fixed cell, 4 runs (cell with vacuum): from 18 s (14 atoms, 64 k-points, 4 steps) to 66 s (35 atoms, 24 k-points, 5 steps) on 16 vCPUs (AMD EPYC), summing to 3.0 min.", "Our DFT code, r²SCAN single point, 4 runs: from 22 s (14 atoms, 720 k-points) to 75 s (42 atoms, 48 k-points, cell with vacuum) on 16 vCPUs (AMD EPYC), summing to 3.4 min.", "Our DFT code, r²SCAN single point, 4 runs: from 23 s (7 atoms, 1,296 k-points) to 56 s (7 atoms, 1,458 k-points) on 4 vCPUs (AMD EPYC), summing to 2.8 min.", "Together these used 3.4 vCPU-hours.", "These runs were for 4 cuts of its faces together."]}}